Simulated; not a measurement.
{"formula": "BaNi3Ge2", "space_group": "P6_3/mmc", "property": "orbital make-up of the electronic states", "method": {"name": "r²SCAN, with Löwdin's projections of the states", "program": "our DFT code", "known_error": "In our tests on 61 crystals, our DFT code and VASP agreed within 0.05 eV on a centre and 1 point on a share nine times in ten, but another choice of orbitals often changes a share by 10 to 60% of itself, and typically moves a centre by 0.1 eV, or by 0.3 for an early metal's d and 0.7 for a metal's p."}, "notes": ["Our DFT code projects the states on free atoms' orbitals, made orthogonal by Löwdin's method, and our own script averages over energy, so counts and shares are approximate.", "A shell's centre is the mean energy of the middle 80% of its filled states, over all its element's atoms, and its marks are the means around their 10% and 90% points. Its count includes its share of the bonds, so a formally empty shell has one too.", "Energies are from the Fermi level, and states are counted down to −12 eV, or −17 for Ba 5p, Ge 4s and Ge 4p. A shell may have gaps between its marks, so its centre is a mean and needn't be a level. Weight in a distant band can pull a mark far out, and the centre too.", "Densities of states are of both spins, and are converged to about 5%, except beside narrow peaks and in dips. Those at the Fermi level are averaged over about 0.1 eV, so beside a steep edge they take in its tail.", "The rest of the states lies in shells that aren't named, such as most elements' outer s, or in no orbital, as between the atoms. Most metals' empty p shells aren't projected on, so their neighbours' counts and shares take in part of that weight.", "The empty d shell of Ba is projected on for the shares, and not for the counts.", "The d shell of Ba is wide enough to take in part of the neighbours' states, so its weight at the Fermi level can be too high.", "These states are calculated without spin–orbit coupling, which would split Ba 5p."], "structure": {"cell": {"a": 4.036, "c": 15.078}, "sites": [["Ba", "2b", 0, 0, 0.25], ["Ni", "2a", 0, 0, 0], ["Ni", "4f", "1/3", "2/3", 0.0649], ["Ge", "4f", "1/3", "2/3", 0.5908]], "relaxed_in": "r²SCAN", "starting_structure": "a calculated one from the Alexandria database"}, "values": {"filled_shells": {"Ba 5p": {"electrons_per_atom": 5.9, "centre_eV": -13.73, "lower_mark_eV": -14.2, "upper_mark_eV": -12.9}, "Ni 3d": {"electrons_per_atom": 8.9, "centre_eV": -1.87, "lower_mark_eV": -3.6, "upper_mark_eV": -0.8}, "Ge 4s": {"electrons_per_atom": 1.6, "centre_eV": -8.92, "lower_mark_eV": -10.7, "upper_mark_eV": -4.5}, "Ge 4p": {"electrons_per_atom": 3.4, "centre_eV": -3.23, "lower_mark_eV": -6.0, "upper_mark_eV": -0.8}}, "states_at_the_fermi_level_per_eV_per_atom": 0.54, "mean_states_per_eV_per_atom_in_ranges_from_the_fermi_level": {"−1.5 to 0 eV": 1.4, "−0.3 to 0 eV": 0.64, "0 to 0.3 eV": 0.53, "0 to 1.5 eV": 0.47}, "shares_at_the_fermi_level_percent": {"Ni 3d": 56, "Ge 4p": 19, "Ba 5d": 16, "Ge 4s": 2, "the rest": 7}, "states_at_the_fermi_level_per_eV_per_atom_of_its_element": {"Ba 5d": 0.52, "Ni 3d": 0.61, "Ge 4s": 0.036, "Ge 4p": 0.31}}, "ground_state": {"method": "r²SCAN", "program": "our DFT code", "energy_above_hull_meV_per_atom": 22, "magnetic_order": "none"}, "notes_on_the_results": {"notes": ["Within 1.5 eV of the Fermi level the density of states, per eV and atom and averaged over about 0.1 eV, is highest (2.96) at −0.95 eV. It stays above half of that from −1.18 to −0.78 eV. Within 1.5 eV of the Fermi level it is lowest (0.31) at the upper end of that range."]}, "run_times": {"this_property": ["Our DFT code, r²SCAN single point with density of states, 2 runs (12 atoms, 300 k-points, 1,805-point k-mesh for the density of states): 21 to 22 s each on 16 vCPUs (AMD EPYC).", "Of these, the runs added for the analysis of the shells (methods run: r²SCAN) used 5.6 vCPU-minutes.", "Of these, the runs added for the analysis of the Fermi level (methods run: r²SCAN) used 5.9 vCPU-minutes.", "A calculation may also rest on runs that weren't added for it."]}}